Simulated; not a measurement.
{"series": "Te on Ge's site in Ge, at each charge, as a scatterer of heat", "what_changes": "the charge", "about": "These values are gathered from the members' own records, and the series may have further members that aren't given here. A pair of members is compared in the methods that have both. The methods disagree on it if two put it in opposite orders, each by more than any stated margin, and it's otherwise too close to tell if one is within that margin. Signs are counted likewise. A percentage is null where the mean size is within the margin. Agreement between methods doesn't show that they're right.", "quantities": [{"quantity": "the thermal resistivity that 1e20 defects per cm³ add at 300 K, in m K/kW", "methods_and_checks": ["Each value is from VASP's force constants in that method, our T-matrix for one defect, and phono3py's Boltzmann equation, with our own sum over the three lowest branches. HSE06 and PBEsol take part of their force constants from r²SCAN, so the three aren't independent. Scattering by free carriers is left out, and for dopants that give them the measured added resistivity is typically four times r²SCAN's. For other impurities r²SCAN's is typically off by a factor of 1.6, either way. Both missed our pass mark of 1.5. Defects nearly always lower the conductivity, so the tally of signs says little here."], "members": [{"member": "a charge of +2", "r²SCAN": 7.01, "HSE06": 6.36, "PBEsol": 7.39}, {"member": "a charge of +1", "note": "It's rough in HSE06, for a reason that its own record gives.", "r²SCAN": 10.2, "HSE06": 9.95, "PBEsol": 9.08}, {"member": "a charge of 0", "note": "It's rough in HSE06 and PBEsol, for a reason that its own record gives.", "r²SCAN": 11.4, "HSE06": 11.5, "PBEsol": 10.4}], "agreement": {"all methods": {"on_each_member's_sign": {"agree": 3, "disagree": 0}, "on_each_pair's_order": {"agree": 3, "disagree": 0}}, "HSE06 against r²SCAN": {"on_each_member's_sign": {"agree": 3, "disagree": 0}, "on_each_pair's_order": {"agree": 3, "disagree": 0}, "mean_difference": -0.267, "mean_absolute_difference_as_percent_of_the_mean_size": 3.5, "mean_absolute_difference_in_changes_between_members_as_percent_of_their_mean_size": 17.1}, "PBEsol against r²SCAN": {"on_each_member's_sign": {"agree": 3, "disagree": 0}, "on_each_pair's_order": {"agree": 3, "disagree": 0}, "mean_difference": -0.58, "mean_absolute_difference_as_percent_of_the_mean_size": 8.7, "mean_absolute_difference_in_changes_between_members_as_percent_of_their_mean_size": 34.2}}}, {"quantity": "the fall in the conductivity, as a mean over directions, at 300 K with 1e20 defects per cm³, in per cent", "methods_and_checks": ["Each value is from VASP's force constants in that method, our T-matrix for one defect, and phono3py's Boltzmann equation, with our own sum over the three lowest branches. HSE06 and PBEsol take part of their force constants from r²SCAN, so the three aren't independent. Scattering by free carriers is left out, and for dopants that give them the measured added resistivity is typically four times r²SCAN's. For other impurities r²SCAN's is typically off by a factor of 1.6, either way. Both missed our pass mark of 1.5. Defects nearly always lower the conductivity, so the tally of signs says little here."], "members": [{"member": "a charge of +2", "r²SCAN": 28.9, "HSE06": 28.8, "PBEsol": 26.3}, {"member": "a charge of +1", "note": "It's rough in HSE06, for a reason that its own record gives.", "r²SCAN": 37.2, "HSE06": 38.8, "PBEsol": 30.5}, {"member": "a charge of 0", "note": "It's rough in HSE06 and PBEsol, for a reason that its own record gives.", "r²SCAN": 39.8, "HSE06": 42.3, "PBEsol": 33.4}], "agreement": {"margin": 1.0, "all methods": {"on_each_member's_sign": {"agree": 3, "disagree": 0}, "on_each_pair's_order": {"agree": 3, "disagree": 0}}, "HSE06 against r²SCAN": {"on_each_member's_sign": {"agree": 3, "disagree": 0}, "on_each_pair's_order": {"agree": 3, "disagree": 0}, "mean_difference": 1.33, "mean_absolute_difference_as_percent_of_the_mean_size": 4.0, "mean_absolute_difference_in_changes_between_members_as_percent_of_their_mean_size": 23.9}, "PBEsol against r²SCAN": {"on_each_member's_sign": {"agree": 3, "disagree": 0}, "on_each_pair's_order": {"agree": 3, "disagree": 0}, "mean_difference": -5.23, "mean_absolute_difference_as_percent_of_the_mean_size": 14.8, "mean_absolute_difference_in_changes_between_members_as_percent_of_their_mean_size": 37.6}}}, {"quantity": "the guest's mean stiffness against being moved alone, as a change in per cent from that of the atom that it replaces", "methods_and_checks": ["Each value is from VASP's force constants in that method, our T-matrix for one defect, and phono3py's Boltzmann equation, with our own sum over the three lowest branches. HSE06 and PBEsol take part of their force constants from r²SCAN, so the three aren't independent. Scattering by free carriers is left out, and for dopants that give them the measured added resistivity is typically four times r²SCAN's. For other impurities r²SCAN's is typically off by a factor of 1.6, either way. Both missed our pass mark of 1.5."], "members": [{"member": "a charge of +2", "r²SCAN": -33.0, "HSE06": -31.0, "PBEsol": -33.0}, {"member": "a charge of +1", "note": "It's rough in HSE06, for a reason that its own record gives.", "r²SCAN": -37.0, "HSE06": -36.0, "PBEsol": -34.0}, {"member": "a charge of 0", "note": "It's rough in HSE06 and PBEsol, for a reason that its own record gives.", "r²SCAN": -38.0, "HSE06": -37.0, "PBEsol": -35.0}], "agreement": {"margin": 2.0, "all methods": {"on_each_member's_sign": {"agree": 3, "disagree": 0}, "on_each_pair's_order": {"agree": 0, "disagree": 0, "too_close_to_tell": 3}}, "HSE06 against r²SCAN": {"on_each_member's_sign": {"agree": 3, "disagree": 0}, "on_each_pair's_order": {"agree": 2, "disagree": 0, "too_close_to_tell": 1}, "mean_difference": 1.33, "mean_absolute_difference_as_percent_of_the_mean_size": 3.7, "mean_absolute_difference_in_changes_between_members_as_percent_of_their_mean_size": 20.0}, "PBEsol against r²SCAN": {"on_each_member's_sign": {"agree": 3, "disagree": 0}, "on_each_pair's_order": {"agree": 0, "disagree": 0, "too_close_to_tell": 3}, "mean_difference": 2.0, "mean_absolute_difference_as_percent_of_the_mean_size": 5.6, "mean_absolute_difference_in_changes_between_members_as_percent_of_their_mean_size": 60.0}}}]}